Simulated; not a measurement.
{"formula": "Zn2Te3O8", "space_group": "C2/c", "property": "dielectric response", "method": {"name": "r²SCAN perturbation theory, at 0 K", "program": "dft", "known_error": "In our tests against measurements, in r²SCAN, electronic permittivities of main-group and closed-shell compounds were typically 4% too high (65 crystals), and static ones under 20 were 4% off (85, mostly measured at room temperature)."}, "notes": ["The indices and the reflectance, at normal incidence, hold well below the gap and above the vibrations, and the polarisability is by Clausius and Mossotti's relation. A single permittivity is a mean over directions, and the single index and the reflectance follow from the mean electronic permittivity. The principal indices are listed lowest first, and the birefringence is their spread.", "Tensors have x along a and y in the plane of a and b, and a Born tensor is that of the atom at its site's listed position, with a row for each direction of the field. An element's sites are numbered in the structure's order.", "The listed frequencies are harmonic, at Γ and transverse, with each degenerate set given once. Stability away from Γ wasn't calculated.", "The values leave out spin–orbit coupling.", "The remaining notes are on the crystal's structure and ground state.", "The gap in r²SCAN is typically 20 to 30% too narrow, by our tests."], "caution": "Some of these results are doubtful; see the notes after them.", "structure": {"cell": {"a": 12.696, "b": 5.192, "c": 11.833, "beta": 99.71}, "sites": [["Zn", "8f", 0.2275, 0.2197, 0.3427], ["Te", "4e", 0, 0.8664, 0.25], ["Te", "8f", 0.1368, 0.2035, 0.0534], ["O", "8f", 0.0815, 0.0908, 0.3545], ["O", "8f", 0.1133, 0.1037, 0.6411], ["O", "8f", 0.1971, 0.388, 0.1863], ["O", "8f", 0.2355, 0.5179, 0.4624]], "relaxed_in": "r²SCAN", "starting_structure": "a measured one from the Crystallography Open Database"}, "values": {"static_permittivity": 17.0, "electronic_permittivity": 4.06, "ionic_permittivity": 12.9, "refractive_index": 2.02, "principal_refractive_indices": [1.914, 1.96, 2.164], "birefringence": 0.251, "reflectance_below_the_gap": 0.113, "electronic_polarisability_Å3_per_formula_unit": 23.2, "static_permittivity_tensor": [[22.5, 0, -7.7], [0, 9.7, 0], [-7.7, 0, 18.8]], "electronic_permittivity_tensor": [[4.18, 0, -0.41], [0, 3.66, 0], [-0.41, 0, 4.35]], "born_charges_e": [{"site": "Zn", "mean": 2.45, "tensor": [[2.33, 0.32, -0.04], [0.32, 2.64, 0.2], [0.23, -0.21, 2.38]]}, {"site": "Te1", "mean": 3.81, "tensor": [[5.24, 0, -1.46], [0, 1.4, 0], [-1.34, 0, 4.79]]}, {"site": "Te2", "mean": 3.88, "tensor": [[3.69, 1.62, -0.92], [1.01, 3.61, 0.19], [-0.87, -0.34, 4.35]]}, {"site": "O1", "mean": -1.9, "tensor": [[-2.12, -0.54, -0.43], [-0.18, -1.21, 0.2], [-0.39, -0.32, -2.37]]}, {"site": "O2", "mean": -2.33, "tensor": [[-2.72, 1.19, 1.62], [0.17, -1.84, -0.8], [1.02, -1.08, -2.42]]}, {"site": "O3", "mean": -1.88, "tensor": [[-1.24, -0.34, -0.02], [-0.55, -1.89, -0.66], [-0.46, -0.25, -2.49]]}, {"site": "O4", "mean": -2.14, "tensor": [[-2.56, 0.23, 0.52], [0.27, -2.02, -0.46], [1.13, -0.51, -1.83]]}], "infrared_active_frequencies_cm-1": [57, 73, 98, 101, 120, 124, 133, 139, 141, 160, 162, 191, 207, 216, 223, 241, 249, 277, 283, 331, 344, 384, 390, 403, 452, 479, 498, 521, 537, 593, 640, 670, 689, 720, 737, 745], "permittivity_that_each_adds": [0.14, 0.2, 0.0, 0.47, 1.18, 0.08, 0.79, 0.16, 1.06, 0.44, 1.45, 0.21, 2.99, 0.11, 0.03, 0.27, 1.09, 0.2, 0.2, 0.01, 0.34, 0.0, 0.18, 0.08, 0.23, 0.16, 0.14, 0.15, 0.23, 0.01, 0.04, 0.05, 0.21, 0.01, 0.03, 0.01], "other_optical_frequencies_cm-1": [46, 59, 79, 91, 106, 111, 118, 126, 128, 149, 170, 179, 184, 191, 218, 236, 238, 243, 259, 285, 287, 300, 301, 341, 344, 411, 421, 484, 510, 533, 545, 574, 632, 637, 640, 686, 718, 743, 751], "highest_polar_longitudinal_frequency_cm-1": 761}, "measured": ["Measured: static permittivity 16.2 (ceramic, at 4.9 GHz).", "Measured: static permittivity 16.2 (polycrystal, microwave measurement)."], "ground_state": {"method": "r²SCAN", "program": "dft", "energy_above_hull_meV_per_atom": 0, "magnetic_order": "none"}, "notes_on_the_results": {"notes": ["The k-mesh may be coarse for the vibrations. It wasn't refined further, since a small error in their forces would change the static permittivity by under 4%.", "Of the 12.9 that the ions add to the mean permittivity, 2.99 comes from the vibration at 207 cm⁻¹ (kinetic energy 49% O, 26% Zn and 25% Te), 1.45 from that at 162 cm⁻¹ (56% O, 32% Te and 11% Zn) and 1.18 from that at 120 cm⁻¹ (58% O and 35% Te). The lowest vibration that adds 0.1 or more is at 57 cm⁻¹ (58% Te, 32% O and 10% Zn), and adds 0.14. The polar vibrations' mean frequency, weighted by what each adds and taken over inverse squares, is 159 cm⁻¹.", "The lowest optical vibration's kinetic energy is 54% Te, 26% Zn and 21% O, and the highest one's 90% O.", "The structure's symmetry forbids piezoelectricity."]}, "run_times": {"this_property": ["r²SCAN DFPT Γ-point phonons, permittivity and Born charges with their ground state (26 atoms, 24 k-points, further k-points of its own for the field's response): 78 s on 16 vCPUs (Intel Xeon)."]}}